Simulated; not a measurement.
{"formula": "CaLa2Ga2", "space_group": "P4/mbm", "property": "Bader charges", "method": {"name": "r²SCAN, with Bader's analysis of the density", "program": "our DFT code", "known_error": "In our tests on over 100 crystals, our DFT code's and VASP's mean charges of an element differed by 0.01 e in the median, and by about 0.3 e at most, in perchlorates, where our DFT code's match a calculation with all the electrons."}, "notes": ["A Bader charge is not an oxidation state: in a salt it's usually smaller, and in an alloy it also counts how the atoms share the space.", "Our own script averages the atoms' charges, and gives any maximum of the density on a bond between two like atoms of a non-metal or metalloid to those atoms.", "Electrons between the atoms, as in an electride, count as an atom's unless the density has a maximum there.", "The remaining notes are on the crystal's structure and ground state.", "r²SCAN can give a metal moments that are too large, or that the real one lacks, and can choose the wrong order."], "caution": "Some of these results are doubtful; see the notes after them.", "values": {"mean_charges_e": {"Ca": null, "La": 1.16, "Ga": -1.65}, "mean_basin_volumes_Å3": {"Ca": 18.1, "La": 28.8, "Ga": 35.1}, "electrons_outside_the_atoms_per_formula_unit": null}, "structure": {"cell": {"a": 8.153, "c": 4.476}, "sites": [["Ca", "2a", 0, 0, 0], ["La", "4h", 0.1725, 0.6725, 0.5], ["Ga", "4g", 0.3845, 0.8845, 0]], "relaxed_in": "r²SCAN", "starting_structure": "a calculated one from the Alexandria database"}, "ground_state": {"method": "r²SCAN", "program": "our DFT code", "energy_above_hull_meV_per_atom": 41, "magnetic_order": "ferromagnetic", "kind_of_order_is_decided_in_this_method": false}, "notes_on_the_results": {"notes": ["The density has maxima away from the nuclei, whose 0.17 electrons per formula unit belong to no atom.", "Some are so faint that a small change of the density could remove them. Ca has +1.17 e with them and about +1.00 without, so its charge is not settled.", "The remaining notes are on the crystal's structure and ground state.", "The magnetic order is undecided, since a rougher run with opposed spins, which are slight within the atomic spheres, ended near or below parallel spins and wasn't followed up."]}, "run_times": {"this_property": ["Our DFT code, r²SCAN single point with Bader charges (10 atoms, 300 k-points, spin-polarised): 44 s on 16 vCPUs (AMD EPYC)."]}}